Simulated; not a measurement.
{"property": "binding energies and charge levels of a defect pair", "host": "4H-SiC", "formula": "SiC", "space_group": "P6_3mc", "defect": "Mg on a site of Si next to Mg on a site of Si", "symbol": "Mg_Si–Mg_Si", "method": "The defects' values and the gaps are calculated by DFT, and not measured. The main ones are the hybrid HSE06's, with r²SCAN's beside them where those were obtained. The program is the DFT code, a plane-wave PAW code, at 420 eV, with one mean-value k-point in each supercell. In every functional the cell is held at r²SCAN's lattice, and the host's sites and the distances between them are r²SCAN's. At each charge r²SCAN relaxed many starts in the small cell (sites, bonds made or broken, spins and random moves), and the best of those in the main cell. HSE06 then relaxed the best few at the charges that might be stable, with further starts where a carrier might settle on one atom. In the main cell the lowest states' energies add r²SCAN's change from that k-point to a 2×2×2 mesh. Charged cells have Kumagai and Oba's correction (Phys. Rev. B 89, 195205), by our own code, with the static permittivity. Band edges are the perfect crystal's in the same functional, a hybrid's from a coarse mesh plus r²SCAN's change to a fine one, and they aren't shifted to the measured gap. As a check of the size, r²SCAN's lowest structures were relaxed again in the large cell. There is no spin–orbit coupling, dispersion term or vibrational energy. Each run's spin is collinear and fixed. Open shells with no net spin were tried only on dangling bonds in a covalent crystal, or where some moments had turned over by themselves. Holes on separate anions were mostly tried only with parallel spins, so their net spin is undecided.", "known_error": "Against 60 measured levels of pairs, most of them in Si and none a deep one in an oxide, this method's HSE06 missed by 0.09 eV on average and by at most 0.42, so close levels or spins may be in the wrong order, and 14 of the 60 came out metastable or at or beyond a band's edge. Against 18 measured binding energies HSE06 missed by 0.21 eV on average and by at most 0.74, nearly always binding too strongly. Other functionals' values weren't checked against measurements. Levels in wide-gap oxides and nitrides are probably less sure, since they move with the share of exact exchange. The large cell moved about 95% of r²SCAN's levels and bindings by 0.09 eV or less, though it tends to move a layered host's further. Searching 61 defects again, with three times the random moves, found a lower state in HSE06 for 5 of them, by 0.2 to 0.5 eV, and at 7 of 183 stable charges.", "definitions": "The two parts are nearest neighbours of their kinds of site, and an interstitial lies beside its partner or on an atom beside it. A binding energy is the separate parts' energy less the pair's, so it's positive where they attract. At a fixed charge the parts share it in the cheapest way that their counted states allow, which may leave a hole (h⁺) or an electron (e⁻) to the crystal. At a given Fermi level each has its own stable charge, and electrons come and go at that level. A neutral defect is the lowest of its neutral state and its charged ones with their carriers given to the crystal, at the band's edge or self-trapped. Each charge has the lowest sites, shape and spin that were found for it, so a level may join states on unlike sites. Levels are thermodynamic. Stable charges, structures and unlabelled values are HSE06's. A level at or just beyond an edge is of a localised state, and may lie inside the real gap, above all where HSE06's is too narrow. Another functional's values are for the same charges, from its own valence band, and may lie outside its own gap. They're left out where no such state was obtained in it, or its lowest isn't counted. A state isn't counted if a carrier has over 30% of its weight spread on the far half of the atoms, so shallow, hydrogen-like levels are missing, and such a donor or acceptor shows as charged across the gap. Nor is one in which the host breaks down at an extreme charge, by joining its anions with more holes than the parts bring or by further atoms leaving their sites, though most that have a milder charge's shape do count, as do most pairs with v_O at +2. Such states weren't searched in full. A state's energy is its cell's less the perfect cell's, with its electrons exchanged at the valence band's top and no reservoir for its atoms. Its nearest atoms are in Å from its middle. An atom's moment is the spin in its share of the cell, which can be a neighbour's dangling bond's. A small v is a vacancy.", "notes_with_values_in_HSE06_unless_they_name_another_method": ["Some of these results are doubtful; see the notes after them."], "band_gap_eV": {"HSE06": 3.14, "r2SCAN": 2.6}, "binding_energies": {"at_fixed_charge": [{"reaction": "Mg_Si(0) + Mg_Si(+1) → Mg_Si–Mg_Si(+1)", "binding_eV": {"HSE06": 0.08, "r2SCAN": 0.05, "r2SCAN_in_the_large_cell": 0.09}}, {"reaction": "Mg_Si(0) + Mg_Si(0) → Mg_Si–Mg_Si(0)", "binding_eV": {"HSE06": 0.14, "r2SCAN": 0.06, "r2SCAN_in_the_large_cell": 0.11}}, {"reaction": "Mg_Si(-1) + Mg_Si(0) → Mg_Si–Mg_Si(-1)", "binding_eV": {"HSE06": 0.17, "r2SCAN": 0.09, "r2SCAN_in_the_large_cell": 0.15}}, {"reaction": "Mg_Si(-1) + Mg_Si(-1) → Mg_Si–Mg_Si(-2)", "binding_eV": {"HSE06": -0.2, "r2SCAN": -0.21, "r2SCAN_in_the_large_cell": -0.16}}, {"reaction": "Mg_Si(-2) + Mg_Si(-1) → Mg_Si–Mg_Si(-3)", "binding_eV": {"HSE06": -0.48, "r2SCAN": -0.55, "r2SCAN_in_the_large_cell": -0.47}}, {"reaction": "Mg_Si(-2) + Mg_Si(-2) → Mg_Si–Mg_Si(-4)", "binding_eV": {"HSE06": -1.96, "r2SCAN": -1.95, "r2SCAN_in_the_large_cell": -1.89}}], "by_fermi_level_in_HSE06": [{"fermi_level": "the valence band's top", "reaction": "Mg_Si(+1) + Mg_Si(+1) + e⁻ → Mg_Si–Mg_Si(+1)", "binding_eV": {"HSE06": -0.24}}, {"fermi_level": "mid-gap", "reaction": "Mg_Si(-2) + Mg_Si(-2) → Mg_Si–Mg_Si(-3) + e⁻", "binding_eV": {"HSE06": -0.9}}, {"fermi_level": "the conduction band's bottom", "reaction": "Mg_Si(-2) + Mg_Si(-2) → Mg_Si–Mg_Si(-4)", "binding_eV": {"HSE06": -1.96}}], "between_neutral_defects_in_HSE06": {"binding_eV": {"HSE06": 0.14}, "with_their_carriers_in_the_crystal": []}}, "stable_charges_in_HSE06": [1, 0, -1, -2, -3, -4], "charge_transition_levels": [{"transition": "(+1/0)", "above_valence_band_eV": {"HSE06": 0.26, "r2SCAN": 0.01, "r2SCAN_in_the_large_cell": 0.04}, "below_conduction_band_in_HSE06_eV": 2.88}, {"transition": "(0/-1)", "above_valence_band_eV": {"HSE06": 0.65, "r2SCAN": 0.4, "r2SCAN_in_the_large_cell": 0.4}, "below_conduction_band_in_HSE06_eV": 2.49}, {"transition": "(-1/-2)", "above_valence_band_eV": {"HSE06": 1.06, "r2SCAN": 0.73, "r2SCAN_in_the_large_cell": 0.75}, "below_conduction_band_in_HSE06_eV": 2.08}, {"transition": "(-2/-3)", "above_valence_band_eV": {"HSE06": 1.44, "r2SCAN": 1.21, "r2SCAN_in_the_large_cell": 1.15}, "below_conduction_band_in_HSE06_eV": 1.7}, {"transition": "(-3/-4)", "above_valence_band_eV": {"HSE06": 2.63, "r2SCAN": 2.28, "r2SCAN_in_the_large_cell": 2.26}, "below_conduction_band_in_HSE06_eV": 0.51}], "parts_alone": {"Mg_Si": {"stable_charges_in_HSE06": [1, 0, -1, -2], "charge_transition_levels": [{"transition": "(+1/0)", "above_valence_band_eV": {"HSE06": 0.32, "r2SCAN": 0.02, "r2SCAN_in_the_large_cell": 0.07}, "below_conduction_band_in_HSE06_eV": 2.82}, {"transition": "(0/-1)", "above_valence_band_eV": {"HSE06": 0.69, "r2SCAN": 0.43, "r2SCAN_in_the_large_cell": 0.44}, "below_conduction_band_in_HSE06_eV": 2.45}, {"transition": "(-1/-2)", "above_valence_band_eV": {"HSE06": 1.15, "r2SCAN": 0.88, "r2SCAN_in_the_large_cell": 0.84}, "below_conduction_band_in_HSE06_eV": 1.99}]}}, "states": [{"method": "HSE06, with r²SCAN's change to the finer mesh in its energy", "charge": 4, "stable_for_fermi_levels_eV": null, "net_spin_μB": 0, "structure": "One Mg lies on a 4-fold site of Si, with 4 C at 2.10 to 2.18 Å. One Mg lies on a 4-fold site of Si, with 4 C at 2.07 to 2.18 Å. Those two atoms are 3.01 Å apart.", "energy_eV": {"HSE06": -2563.141}, "of_which_Kumagai_Oba_correction_eV": 2.003}, {"method": "HSE06, with r²SCAN's change to the finer mesh in its energy", "charge": 2, "stable_for_fermi_levels_eV": null, "net_spin_μB": 6, "structure": "One Mg lies on a 4-fold site of Si, with 4 C at 2.11 to 2.12 Å. One Mg lies on a 4-fold site of Si, with 4 C at 2.10 to 2.15 Å. Those two atoms are 3.15 Å apart. Its largest moments, in μB, are 0.89 on C, 0.52 on C, 0.51 on C, 0.51 on C, 0.50 on C and 0.49 on C.", "energy_eV": {"HSE06": -2565.504}, "of_which_Kumagai_Oba_correction_eV": 0.563}, {"method": "HSE06, with r²SCAN's change to the finer mesh in its energy", "charge": 1, "stable_for_fermi_levels_eV": [0.0, 0.26], "net_spin_μB": 5, "structure": "One Mg lies on a 4-fold site of Si, with 4 C at 2.08 to 2.13 Å. One Mg lies on a 4-fold site of Si, with 4 C at 2.06 to 2.13 Å. Those two atoms are 3.10 Å apart. Its largest moments, in μB, are 0.65 on C, 0.49 on C, 0.49 on C, 0.49 on C, 0.45 on C and 0.37 on C.", "energy_eV": {"HSE06": -2565.817}, "of_which_Kumagai_Oba_correction_eV": 0.129, "nearest_atoms": ["Mg -0.77 0.44 -1.27", "Mg 0.77 -0.44 1.27", "C -0.96 0.56 0.79", "C -2.51 1.44 -1.91", "C 0.75 -0.43 3.39", "C -0.79 -1.57 -1.93", "C 0.97 1.47 -1.93", "C 0.75 -2.45 0.59", "C 2.51 0.58 0.59"], "next_state_found": {"method": "HSE06, with r²SCAN's change to the finer mesh in its energy", "higher_by_eV": {"HSE06": 0.01}, "net_spin_μB": 1, "structure": "One Mg lies on a 4-fold site of Si, with 4 C at 2.11 to 2.12 Å. One Mg lies on a 4-fold site of Si, with 4 C at 2.05 to 2.17 Å. Those two atoms are 3.08 Å apart. Its largest moments, in μB, are 0.55 on C, -0.52 on C, 0.50 on C, -0.49 on C, 0.45 on C and 0.37 on C. With opposed moments it may be a broken-symmetry stand-in, in which case the true spin state and the gaps to other spins may differ."}}, {"method": "HSE06, with r²SCAN's change to the finer mesh in its energy", "charge": 0, "stable_for_fermi_levels_eV": [0.26, 0.65], "net_spin_μB": 2, "structure": "One Mg lies on a 4-fold site of Si, with 4 C at 2.08 to 2.13 Å. One Mg lies on a 4-fold site of Si, with 4 C at 2.05 to 2.18 Å. Those two atoms are 3.05 Å apart. Its largest moments, in μB, are 0.61 on C, 0.51 on C, 0.51 on C, -0.50 on C, 0.31 on C and 0.16 on Mg. With opposed moments it may be a broken-symmetry stand-in, in which case the true spin state and the gaps to other spins may differ.", "energy_eV": {"HSE06": -2565.556}, "of_which_Kumagai_Oba_correction_eV": 0, "nearest_atoms": ["Mg 0.00 0.86 1.26", "Mg 0.00 -0.86 -1.26", "C 1.72 0.06 -1.88", "C -1.73 0.06 -1.89", "C -0.01 -1.17 0.81", "C 0.00 0.84 3.38", "C -1.76 1.86 0.61", "C 1.76 1.87 0.61", "C -0.01 -2.95 -1.88"], "next_state_found": {"method": "HSE06, with r²SCAN's change to the finer mesh in its energy", "higher_by_eV": {"HSE06": 0.02}, "net_spin_μB": 4, "structure": "One Mg lies on a 4-fold site of Si, with 4 C at 2.05 to 2.15 Å. One Mg lies on a 4-fold site of Si, with 4 C at 2.06 to 2.13 Å. Those two atoms are 3.09 Å apart. Its largest moments, in μB, are 0.65 on C, 0.52 on C, 0.51 on C, 0.49 on C, 0.30 on C and 0.17 on C."}}, {"method": "HSE06, with r²SCAN's change to the finer mesh in its energy", "charge": -1, "stable_for_fermi_levels_eV": [0.65, 1.06], "net_spin_μB": 3, "structure": "One Mg lies on a 4-fold site of Si, with 4 C at 2.05 to 2.16 Å. One Mg lies on a 4-fold site of Si, with 4 C at 2.05 to 2.17 Å. Those two atoms are 3.08 Å apart. Its largest moments, in μB, are 0.63 on C, 0.55 on C, 0.51 on C, 0.16 on C, 0.12 on C and 0.10 on Mg.", "energy_eV": {"HSE06": -2564.903}, "of_which_Kumagai_Oba_correction_eV": 0.183, "nearest_atoms": ["Mg -0.75 0.45 -1.27", "Mg 0.75 -0.45 1.27", "C 0.75 -2.38 0.60", "C 0.93 1.43 -1.92", "C -0.99 0.56 0.80", "C 0.74 -0.41 3.36", "C -2.50 1.41 -1.89", "C -0.80 -1.60 -1.94", "C 2.52 0.59 0.57"], "next_state_found": {"method": "HSE06, with r²SCAN's change to the finer mesh in its energy", "higher_by_eV": {"HSE06": 0.03}, "net_spin_μB": 1, "structure": "One Mg lies on a 4-fold site of Si, with 4 C at 2.05 to 2.15 Å. One Mg lies on a 4-fold site of Si, with 4 C at 2.05 to 2.17 Å. Those two atoms are 3.08 Å apart. Its largest moments, in μB, are 0.60 on C, 0.55 on C, -0.50 on C, 0.13 on C and 0.10 on Mg. With opposed moments it may be a broken-symmetry stand-in, in which case the true spin state and the gaps to other spins may differ."}}, {"method": "HSE06, with r²SCAN's change to the finer mesh in its energy", "charge": -2, "stable_for_fermi_levels_eV": [1.06, 1.44], "net_spin_μB": 2, "structure": "One Mg lies on a 4-fold site of Si, with 4 C at 2.07 to 2.10 Å. One Mg lies on a 4-fold site of Si, with 4 C at 2.06 to 2.15 Å. Those two atoms are 3.05 Å apart. Its largest moments, in μB, are 0.64 on C, 0.50 on C and 0.14 on C.", "energy_eV": {"HSE06": -2563.843}, "of_which_Kumagai_Oba_correction_eV": 0.679, "nearest_atoms": ["Mg 0.76 1.33 0.00", "Mg -0.76 -1.33 0.00", "C -0.75 -1.35 2.06", "C 0.98 -0.57 -0.82", "C -0.92 2.29 -0.73", "C 0.79 1.29 2.07", "C 2.50 2.26 -0.72", "C -0.74 -3.30 -0.72", "C -2.51 -0.34 -0.75"], "next_state_found": {"method": "HSE06, with r²SCAN's change to the finer mesh in its energy", "higher_by_eV": {"HSE06": 0.02}, "net_spin_μB": 0, "structure": "One Mg lies on a 4-fold site of Si, with 4 C at 2.07 to 2.10 Å. One Mg lies on a 4-fold site of Si, with 4 C at 2.06 to 2.15 Å. Those two atoms are 3.05 Å apart. Its largest moments, in μB, are 0.58 on C and -0.50 on C. With opposed moments it may be a broken-symmetry stand-in, in which case the true spin state and the gaps to other spins may differ."}}, {"method": "HSE06, with r²SCAN's change to the finer mesh in its energy", "charge": -3, "stable_for_fermi_levels_eV": [1.44, 2.63], "net_spin_μB": 1, "structure": "One Mg lies on a 4-fold site of Si, with 4 C at 2.07 to 2.11 Å. One Mg lies on a 4-fold site of Si, with 4 C at 2.07 to 2.10 Å. Those two atoms are 3.04 Å apart. Its largest moments, in μB, are 0.61 on C.", "energy_eV": {"HSE06": -2562.405}, "of_which_Kumagai_Oba_correction_eV": 1.502, "nearest_atoms": ["Mg 0.76 1.31 0.00", "Mg -0.76 -1.31 0.00", "C -0.91 2.28 -0.72", "C -2.45 -0.36 -0.72", "C 1.01 -0.58 -0.81", "C 0.82 1.30 2.08", "C -0.72 -1.35 2.07", "C -0.70 -3.30 -0.71", "C 2.51 2.26 -0.70"], "next_state_found": {"method": "HSE06, with r²SCAN's change to the finer mesh in its energy", "higher_by_eV": {"HSE06": 0.04}, "net_spin_μB": 1, "structure": "One Mg lies on a 4-fold site of Si, with 4 C at 2.07 to 2.10 Å. One Mg lies on a 4-fold site of Si, with 4 C at 2.06 to 2.11 Å. Those two atoms are 3.06 Å apart. Its largest moments, in μB, are 0.60 on C."}}, {"method": "HSE06, with r²SCAN's change to the finer mesh in its energy", "charge": -4, "stable_for_fermi_levels_eV": [2.63, 3.14], "net_spin_μB": 0, "structure": "One Mg lies on a 4-fold site of Si, with 4 C at 2.02 to 2.11 Å. One Mg lies on a 4-fold site of Si, with 4 C at 2.02 to 2.11 Å. Those two atoms are 3.06 Å apart.", "energy_eV": {"HSE06": -2559.777}, "of_which_Kumagai_Oba_correction_eV": 2.673, "nearest_atoms": ["Mg 0.77 1.32 0.00", "Mg -0.77 -1.32 0.00", "C 0.94 -0.54 -0.75", "C -0.95 2.31 -0.68", "C -2.49 -0.34 -0.68", "C -0.77 -3.31 -0.67", "C 2.49 2.33 -0.67", "C -0.77 -1.33 2.10", "C 0.77 1.33 2.11"], "next_state_found": {"method": "HSE06, with r²SCAN's change to the finer mesh in its energy", "higher_by_eV": {"HSE06": 0.02}, "net_spin_μB": 0, "structure": "One Mg lies on a 4-fold site of Si, with 4 C at 2.04 to 2.10 Å. One Mg lies on a 4-fold site of Si, with 4 C at 2.02 to 2.10 Å. Those two atoms are 3.08 Å apart."}}], "search": {"charges_tried": [-6, -5, -4, -3, -2, -1, 0, 1, 2, 3, 4], "r2SCAN_relaxations_in_the_small_cell": 550, "r2SCAN_relaxations_in_the_main_cell": 51, "HSE06_relaxations": 26}, "host_crystal": {"lattice": "relaxed in r²SCAN", "primitive_cell_Å": ["3.0775 0.0000 0.0000", "-1.5388 2.6652 0.0000", "0.0000 0.0000 10.0765"], "atoms_Å": ["Si 0.0000 0.0000 10.0762", "Si 0.0000 0.0000 5.0380", "Si 0.0000 1.7768 2.5194", "Si 1.5388 0.8884 7.5577", "C 0.0000 0.0000 1.8885", "C 0.0000 0.0000 6.9268", "C 0.0000 1.7768 4.4143", "C 1.5388 0.8884 9.4526"], "static_permittivity_in_r2SCAN_xx_yy_zz": [9.7, 9.7, 10.4], "supercells": {"small": {"atoms": 96, "nearest_image_Å": 10.7}, "main": {"atoms": 160, "nearest_image_Å": 12.3, "matrix": [[0, 4, 0], [2, -1, -1], [-5, -2, 0]], "k_point": [0.188, 0.145, 0.25]}, "large": {"atoms": 320, "nearest_image_Å": 15.9}}}, "notes_on_the_results": {"notes_with_values_in_HSE06_unless_they_name_another_method": ["Mg_Si–Mg_Si(+1) has another spin within 0.1 eV, so its spin is undecided.", "Mg_Si–Mg_Si(0) has another spin within 0.1 eV, so its spin is undecided.", "Mg_Si–Mg_Si(-1) has another spin within 0.1 eV, so its spin is undecided.", "Mg_Si–Mg_Si(-2) has another spin within 0.1 eV, so its spin is undecided.", "Mg_Si–Mg_Si(-4) has a charge correction of 2.7 eV, so its energy is less sure.", "In r²SCAN, at some Fermi levels, the atoms of Mg_Si–Mg_Si are lower as another defect of charge +2, which isn't counted. There: One C lies 0.47 Å from a 4-fold site of Si, with 3 C at 1.52 to 1.55 Å and 1 Mg at 2.38 Å. One Mg lies between the sites, with 5 C at 2.26 to 2.72 Å, 1 Mg at 2.44 Å and 4 Si at 2.71 to 2.82 Å. One Mg lies between the sites, with 6 C at 2.00 to 2.54 Å, 4 Si at 2.30 to 2.64 Å and 1 Mg at 2.44 Å. A 4-fold site of C is empty, 2.36 Å from the C, 1.09 Å from the Mg and 3.29 Å from the Mg. A 4-fold site of Si is empty, 3.48 Å from the C, 1.13 Å from the Mg and 1.41 Å from the Mg. The two empty sites are 1.89 Å apart."]}, "run_times": ["search of many r²SCAN relaxations, four at a time, in the small cell, 13 runs (96 atoms): 319 to 1,751 s each on 16 vCPUs (AMD EPYC).", "r²SCAN relaxation, in the main cell, 52 runs: 28 to 194 s each on 8 vCPUs (AMD EPYC).", "HSE06 band edges, in the primitive cell (8 atoms): 8 s on 32 vCPUs (AMD EPYC).", "r²SCAN band edges, in the primitive cell, 2 runs (8 atoms): 6 to 10 s each on 32 vCPUs (AMD EPYC).", "HSE06 relaxation, in the main cell, 27 runs: 5 to 12 s each on one H100.", "r²SCAN single point, in the main cell on 2×2×2 k-points, 44 runs: 27 to 174 s each on 16 vCPUs (AMD EPYC, Intel Xeon).", "r²SCAN single point, in the main cell, 21 runs: 18 to 52 s each on 8 vCPUs (AMD EPYC, Intel Xeon).", "r²SCAN relaxation, in the large cell: 31 s on 32 vCPUs (AMD EPYC).", "r²SCAN relaxation, in the large cell, 6 runs: 5 to 7 s each on one H100."]}